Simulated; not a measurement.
{"formula": "Sc5CoRh4", "space_group": "P4/mmm", "property": "relaxed structure and formation energy", "method": {"name": "r²SCAN", "program": "dft", "known_error": "On magnetic metals in our tests, it missed measured formation enthalpies by 0.08 eV per atom and volumes by 2% on average. Its competing phases and elements may have used any of our builds. Put on one zero, their energies agreed within 0.13 meV per atom in nine of ten, but about one magnetic run in fifty ended in another state."}, "notes": ["A learned potential took the relaxation's first steps, and DFT finished it. No distortion of lower symmetry was looked for, except any that an order of spins or orbitals brings, so the crystal may be unstable against one.", "The hull is built from a list of measured and predicted phases of these elements, in the same method. Most of those were relaxed by a learned potential and then loosely by DFT, which in a few left the potential's cell as it was.", "In our tests the cohesive energies of 22 transition metals missed by 0.4 eV per atom on average, and a compound carries its elements' errors in proportion.", "The states at the Fermi level are averaged over about 0.1 eV.", "A label such as Sc1 counts that element's sites, in the structure's order.", "The formation energy is relative to hcp Sc (ferromagnetic in r²SCAN, unlike the real metal; the moments lower that metal by about 40 meV per Sc atom), ferromagnetic fcc Co (lower in r²SCAN than its usual form) and fcc Rh.", "Our list of phases has no other structure of this formula, so none was compared.", "r²SCAN puts the magnetic metals Cr, Fe and Co too low in energy beside many of their compounds, so one that has been made can seem unstable, most of all where that element is among its competing phases. In our tests, the formation energies of CoSb, Co₂P, Zr₂Co, HfCo₂, FeGe, FeSi and Cr₃Si lay about 0.1 to 0.2 eV per atom above measured ones, but those of Pt's alloys with Cr or Fe (CrPt₃, FePt, FePt₃ and Fe₃Pt) lay about as far below.", "r²SCAN can give a metal moments that are too large, or that the real one lacks, and can choose the wrong order."], "caution": "Some of these results are doubtful; see the notes after them.", "structure": {"cell": {"a": 3.202, "c": 15.932}, "sites": [["Sc", "1a", 0, 0, 0], ["Sc", "2g", 0, 0, 0.2022], ["Sc", "2g", 0, 0, 0.404], ["Co", "1d", 0.5, 0.5, 0.5], ["Rh", "2h", 0.5, 0.5, 0.1007], ["Rh", "2h", 0.5, 0.5, 0.3017]], "relaxed_in": "r²SCAN", "before_relaxation": {"source": "a calculated one from the Alexandria database", "space_group": "P4/mmm", "cell": {"a": 3.194, "c": 16.191}, "sites": [["Sc", "1a", 0, 0, 0], ["Sc", "2g", 0, 0, 0.2025], ["Sc", "2g", 0, 0, 0.4052], ["Co", "1d", 0.5, 0.5, 0.5], ["Rh", "2h", 0.5, 0.5, 0.101], ["Rh", "2h", 0.5, 0.5, 0.3028]]}}, "values": {"formation_energy_eV_per_atom": -0.921, "energy_above_hull_meV_per_atom": 0, "cohesive_energy_eV_per_atom": 5.58, "band_gap_eV": 0.0, "states_at_fermi_level_per_eV_per_atom": 0.26, "unenhanced_sommerfeld_coefficient_mJ_per_K2_per_mol_of_atoms": 0.61, "density_g_per_cm3": 7.07, "volume_Å3_per_atom": 16.34, "magnetic_order": "antiferromagnetic", "kind_of_order_is_decided_in_this_method": false, "net_moment_μB_per_formula_unit": 0.0, "dimensions_of_bonding": 3, "is_polar": false, "nearest_neighbours_Å": {"Sc–Co": 2.73, "Sc–Rh": 2.76}, "neighbours": {"Sc1": "8 Rh at 2.77 Å and 6 Sc (4 at 3.20 and 2 at 3.22 Å)", "Sc2": "8 Rh (4 at 2.76 and 4 at 2.78 Å) and 6 Sc (4 at 3.20 and 2 at 3.22 Å)", "Sc3": "4 Co at 2.73 Å, 4 Rh at 2.79 Å and 6 Sc (1 at 3.06, 4 at 3.20 and 1 at 3.22 Å)", "Co": "8 Sc at 2.73 Å, 2 Rh at 3.16 Å and 4 Co at 3.20 Å", "Rh1": "8 Sc (4 at 2.77 and 4 at 2.78 Å) and 6 Rh (5 at 3.20 and 1 at 3.21 Å)", "Rh2": "8 Sc (4 at 2.76 and 4 at 2.79 Å), 1 Co at 3.16 Å and 5 Rh at 3.20 Å"}, "lowest_mixture_of_other_formulas": [{"formula": "Sc3CoRh2", "space_group": "P4/mmm", "share_of_atoms": 0.6, "formation_energy_eV_per_atom": -0.818, "structure_is_from": "Alexandria"}, {"formula": "ScRh", "space_group": "Pm-3m", "share_of_atoms": 0.4, "formation_energy_eV_per_atom": -1.075, "structure_is_from": "the Materials Project"}], "energy_above_that_mixture_meV_per_atom": 0}, "notes_on_the_results": {"notes": ["The relaxed crystal is itself among the listed phases, one from Alexandria.", "The magnetic order is undecided, since the lowest states are too close to rank with confidence.", "Its electrons could fill whole bands, but these overlap the next by at least 0.74 eV."]}, "run_times": {"relaxation_and_ground_state": ["The learned potential PET-OMat, first guess at the structure, which DFT may not use (10 atoms): 10 s on 4 vCPUs (Intel Xeon).", "r²SCAN single point, 5 runs (10 atoms): from 10 s (288 k-points, light settings) to 39 s (512 k-points, spin-polarised) on 4 vCPUs (AMD EPYC), summing to 1.7 min.", "r²SCAN single point, 8 runs (spin-polarised): from 12 s (20 atoms, 144 k-points, light settings) to 58 s (40 atoms, 108 k-points, light settings) on 16 vCPUs (AMD EPYC), summing to 3.8 min.", "r²SCAN relaxation, 4 runs (spin-polarised): from 16 s (10 atoms, 256 k-points, 5 steps) to 60 s (20 atoms, 256 k-points, 4 steps) on 16 vCPUs (AMD EPYC), summing to 2.2 min.", "r²SCAN single point with band energies, 4 runs (20 atoms, 256 k-points, spin-polarised): from 44 s (bands at 32 k-points) to 86 s (bands at 287 k-points) on 16 vCPUs (AMD EPYC), summing to 4.2 min.", "Together these used 2.9 vCPU-hours."]}}